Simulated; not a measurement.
{"formula": "Li2Pr2Ge3", "space_group": "Cmcm", "property": "pair of antisites", "of": {"defect": "Ge and Li on each other's sites", "charge": 0}, "method": {"name": "r²SCAN supercell, relaxed in a fixed cell", "program": "our DFT code", "known_error": "It wasn't checked against measurement; in our tests larger cells changed it by up to 0.52 eV, and may change it by more where the two atoms aren't neighbours or leave their sites."}, "notes": ["Two nearby atoms of unlike elements, from among Ge, Li and Pr, were exchanged in a supercell of 56 atoms that repeats every 11.3 Å, and all atoms were relaxed in the fixed cell.", "An element's sites are numbered in the order in which the structure lists them.", "The remaining notes are on the crystal's structure and ground state.", "Pr is calculated as trivalent, with its 4f electrons held in the core, so their moment and levels are left out. Its PAW file is pslibrary's, regenerated with an added f projector that was set by agreement with VASP."], "structure": {"cell": {"a": 4.476, "b": 18.832, "c": 6.97}, "sites": [["Li", "8f", 0, 0.1904, 0.0616], ["Pr", "4c", 0, 0.3415, 0.25], ["Pr", "4c", 0, 0.5526, 0.25], ["Ge", "4c", 0, 0.72, 0.25], ["Ge", "8f", 0, 0.061, 0.5693]], "relaxed_in": "r²SCAN", "starting_structure": "a measured one from the Crystallography Open Database"}, "values": {"energy_to_exchange_two_nearby_atoms_eV": 0.94}, "ground_state": {"method": "r²SCAN", "program": "our DFT code", "energy_above_hull_meV_per_atom": 0, "magnetic_order_without_4f_moments": "none"}, "notes_on_the_results": {"notes": ["The cheapest pair that stays exchanged is Ge2–Li (2.60 Å), whose exchange takes 0.94 eV.", "The mean distance to the atoms that were nearest to each site goes from 2.54 to 2.48 Å with Li on Ge2's site (3 Ge, which end at 2.42 to 2.57 Å) and from 2.66 to 2.64 Å with Ge on Li's site (2 Li and 3 Ge).", "A learned potential (PET-OMat) gave DFT its first guesses, and found no other low minimum by pushing the atoms around this pair, leaving aside any in which it goes back. Also relaxed: Ge2–Pr1 (5.73 Å), 3.62 eV higher. Ge2–Pr1 (3.16 Å), Ge2–Pr2 (3.34 Å), Ge1–Pr1 (3.67 Å), Ge1–Pr2 (3.15 Å) and Ge1–Pr1 (3.20 Å) don't count, since on relaxing one of the two atoms goes back to its own site. Further pairs were relaxed only with that potential, which puts Ge1–Li (2.65 Å), Li–Pr1 (3.18 Å), Li–Pr1 (3.13 Å) and 8 more higher, though it can misrank them."]}, "run_times": {"this_property": ["The learned potential PET-OMat, relaxations of a supercell with an antisite pair, 2 runs (56 atoms): 41 s (12 defect positions) and 62 s (6 defect positions) on 16 vCPUs (AMD EPYC).", "Our DFT code, r²SCAN relaxation in a fixed cell, 9 runs (56 atoms, 16 k-points): from 59 s (4 steps) to 4.1 min (19 steps) on 16 vCPUs (Intel Xeon), summing to 20 min.", "Our DFT code, r²SCAN single point, 3 runs: from 69 s (14 atoms, 500 k-points) to 10 min (56 atoms, 5×5×5 k-mesh) on 16 vCPUs (Intel Xeon), summing to 21 min.", "Our DFT code, r²SCAN single point (14 atoms, 64 k-points): 18 s on 4 vCPUs (Intel Xeon).", "Together these used 11 vCPU-hours.", "Its runs, timed or not, include those on the perfect crystal."]}}